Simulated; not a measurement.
{"series": "Loss of H from TeHZ as a radical, in the gas", "what_changes": "the ligand Z, which stays", "about": "These values are gathered from the members' own records, and the series may have further members that aren't given here. A pair of members is compared in the methods that have both. The methods disagree on it if two put it in opposite orders, each by more than any stated margin, and it's otherwise too close to tell if one is within that margin. Signs are counted likewise. A percentage is null where the mean size is within the margin. Agreement between methods doesn't show that they're right.", "quantities": [{"quantity": "the reaction's enthalpy at 298 K, in kJ/mol", "methods_and_checks": ["Single points, in Gaussian bases, on PBE0-D3(BJ) structures, with shared vibrational and spin–orbit terms. CCSD(T) is in a triple-zeta basis, with MP2's correction to quadruple zeta. A member may never have been made. The check that follows covers only the members that are marked as within it. On 36 measured main-group bond enthalpies (nearly all to H, halogens or alkyls, and none of them to Ga or In), ωB97M-V is off by a mean of 10 kJ/mol (3.1%), and passes the marks that were set beforehand."], "members": [{"member": "TeHMe (Z = Me)", "note": "It's within the check. TeMe has a degenerate ground state, whose spin–orbit lowering (about 22 kJ/mol to first order) is treated only roughly, and may be missed in part or wholly. Every method shares that error.", "ωB97M-V": 262.4, "PBE0-D3(BJ)": 259.4, "r²SCAN-D4": 261.2, "ωB97M(2)": 268.1, "CCSD(T)": 268.5}, {"member": "TeHCl (Z = Cl)", "note": "It's within the check. TeCl has a degenerate ground state, whose spin–orbit lowering (about 22 kJ/mol to first order) is treated only roughly, and may be missed in part or wholly. Every method shares that error.", "ωB97M-V": 250.9, "PBE0-D3(BJ)": 247.0, "r²SCAN-D4": 248.2, "ωB97M(2)": 255.8, "CCSD(T)": 256.8}], "agreement": {"margin": 4.0, "all methods": {"on_each_member's_sign": {"agree": 2, "disagree": 0}, "on_each_pair's_order": {"agree": 1, "disagree": 0}}, "PBE0-D3(BJ) against ωB97M-V": {"on_each_member's_sign": {"agree": 2, "disagree": 0}, "on_each_pair's_order": {"agree": 1, "disagree": 0}, "mean_difference": -3.45, "mean_absolute_difference_as_percent_of_the_mean_size": 1.3, "mean_absolute_difference_in_changes_between_members_as_percent_of_their_mean_size": 7.8}, "r²SCAN-D4 against ωB97M-V": {"on_each_member's_sign": {"agree": 2, "disagree": 0}, "on_each_pair's_order": {"agree": 1, "disagree": 0}, "mean_difference": -1.95, "mean_absolute_difference_as_percent_of_the_mean_size": 0.8, "mean_absolute_difference_in_changes_between_members_as_percent_of_their_mean_size": 13.0}, "ωB97M(2) against ωB97M-V": {"on_each_member's_sign": {"agree": 2, "disagree": 0}, "on_each_pair's_order": {"agree": 1, "disagree": 0}, "mean_difference": 5.3, "mean_absolute_difference_as_percent_of_the_mean_size": 2.1, "mean_absolute_difference_in_changes_between_members_as_percent_of_their_mean_size": 7.0}, "CCSD(T) against ωB97M-V": {"on_each_member's_sign": {"agree": 2, "disagree": 0}, "on_each_pair's_order": {"agree": 1, "disagree": 0}, "mean_difference": 6.0, "mean_absolute_difference_as_percent_of_the_mean_size": 2.3, "mean_absolute_difference_in_changes_between_members_as_percent_of_their_mean_size": 1.7}}}, {"quantity": "the length of the bond that breaks, in Å", "methods_and_checks": ["Relaxed in PBE0-D3(BJ), in the DFT code. On 33 measured gas-phase bond lengths, PBE0-D3(BJ) is off by a mean of 0.009 Å (0.5%), and passes the marks that were set beforehand."], "members": [{"member": "TeHMe (Z = Me)", "PBE0-D3(BJ)": 1.658}, {"member": "TeHCl (Z = Cl)", "PBE0-D3(BJ)": 1.661}]}]}